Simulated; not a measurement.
{"formula": "TiNi", "space_group": "Cmcm", "property": "dilute substitutional solute", "of": {"solute": "Si"}, "method": {"name": "r²SCAN supercell, relaxed in a fixed cell and corrected for its strain", "program": "dft", "known_error": "In pure non-magnetic metals, plain r²SCAN missed 22 measured heats of solution by 0.13 eV on average and up to 0.5, 32 changes of volume by 0.6 Å³ and up to 3.8, with transition metals' the worst, and 18 bindings with a vacancy by 0.07 eV and up to 0.2, and all three heats at saturation were 0.3 to 0.7 eV too high; no compound was checked."}, "notes": ["One atom of Si took the place of one of Ni or Ti in a supercell of 48 atoms that repeats every 9.3 Å, and the atoms were relaxed in the fixed cell. Each of two unlike sites was calculated."], "structure": {"cell": {"a": 2.903, "b": 9.371, "c": 3.976}, "sites": [["Ti", "4c", 0, 0.1422, 0.25], ["Ni", "4c", 0, 0.4147, 0.25]], "relaxed_in": "r²SCAN", "starting_structure": "a measured one from the Crystallography Open Database"}, "values": {"replaces": "Ni", "heat_of_solution_from_its_element_eV": -1.08, "chemical_potential_of_the_replaced_atom_for_that_heat_from_its_element_eV": -0.76, "heat_of_solution_at_saturation_eV": 0.88, "change_of_volume_Å3_per_solute_atom": 3.0}, "ground_state": {"method": "r²SCAN", "program": "dft", "energy_above_hull_meV_per_atom": 0, "magnetic_order": "none"}, "notes_on_the_results": {"notes": ["Its heat of solution on Ni is −1.08 eV, counted from Si (space group Fd-3m), so dissolving it gives off heat. That is for the growth of the host that favours the solute most, with a chemical potential, counted from the element at 0 K, of −0.76 eV for Ni, in equilibrium with solid Ti₂Ni from the Materials Project. The heat would be −0.39 eV on Ti, in the growth that favours each. So those differences needn't be site preferences. The Si prefers the site of Ni to that of Ti by 0.92 eV where the host is grown poorest in Ni, and the site of Ni to that of Ti by 0.46 eV where it is poorest in Ti. At saturation the heat on Ni is 0.88 eV, with chemical potentials, counted from the elements at 0 K, of −1.80 eV for Si and −0.60 eV for Ni, in equilibrium with solid TiNiSi from the Materials Project and solid Ti₅Si₃ from the Materials Project. The higher the heat at saturation, the less dissolves.", "With the Si on Ni, relaxing moves the nearest atoms: 7 Ti by between 0.06 Å inwards and 0.13 Å outwards; 4 Ni by 0.03 to 0.20 Å inwards. The Si ends 0.12 Å off the site, and as nearest neighbours has 4 Ni at 2.46 to 2.96 Å and 7 Ti at 2.58 to 2.64 Å. By the cell's stress and the host's bulk modulus, each atom of Si would swell the crystal by 3.0 Å³, or 22% of a mean atom's volume. This state has no moments, and no run started with one on the solute.", "On Ti the Si would change the volume by −4.9 Å³, and has 7 Ni at 2.47 to 2.53 Å and 2 Ti at 2.83 Å.", "No site between the atoms was calculated. Each cell was relaxed again after the Si had been pushed 0.3 Å off its place, so that no symmetry could hold it. That gained no more than 0.02 eV. A lower form may still have been missed. Zero-point motion and the entropy of vibrations are left out.", "The remaining notes are on the crystal's structure and ground state.", "The crystal's relaxation began in space group P2_1/m with 4 atoms in the primitive cell, and ended within 0.03 Å of the higher symmetry of space group Cmcm."]}, "run_times": {"this_property": ["Choice of a supercell: 3 s on 16 vCPUs (AMD EPYC).", "r²SCAN single point, 3 runs (4 atoms, 2,592 k-points): 35 to 42 s each on 4 vCPUs (AMD EPYC), summing to 1.9 min.", "r²SCAN single point, 4 runs (48 atoms): from 1.8 min (3×3×3 k-mesh, spin-polarised) to 4.8 min (216 k-points) on 16 vCPUs, summing to 12 min.", "r²SCAN relaxation in a fixed cell, 6 runs (48 atoms, 3×3×3 k-mesh): from 52 s (4 steps) to 73 s (6 steps) on 16 vCPUs (AMD EPYC), summing to 6.4 min.", "Together these used 5.1 vCPU-hours.", "Its runs, timed or not, include those on the perfect crystal, but not any shared ones behind its elements' energies and its competing phases."]}}